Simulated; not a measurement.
{"step": "Al(C2H5)(Cp)* → Al(Cp)* + C2H5*", "abbreviations": {"Cp": "cyclopentadienyl, C5H5"}, "face": "CoAl(110)", "about": "Part of a network of reactions for the thermal atomic layer deposition of CoAl on itself. The slab was cut from the crystal at rev-vdW-DF2's lattice (a = 2.839 Å), and is 6.2 Å thick, with its lowest 50% of atoms held and Al and Co outermost. It's the face that NiAl and RhAl have lowest in rev-vdW-DF2, and its surface energy is 5% above that of CoAl's own lowest, (210), at the middle of the film's range of chemical potentials. In rev-vdW-DF2's tests of this slab with Cl, CO and an adatom, a finer k-mesh than the energies' moved an energy of adsorption by up to 0.02 eV (0.8%), a wider cell (where the site was the same) by 0.006 eV (0.3%), and more held layers by 0.04 eV (1.9%), where the percentages are of those energies' mean size. The clean slab has no moment in rev-vdW-DF2, but r²SCAN+rVV10 has a magnetic state that is 41 meV an atom lower, which isn't used.", "method": "Plane-wave PAW DFT in our DFT code. rev-vdW-DF2 made the structures and vibrations, from starts that learned potentials proposed, and r²SCAN+rVV10, optB88-vdW and RPBE are single points on those structures. optB88-vdW is close kin to rev-vdW-DF2, so their agreement shows little, and RPBE has no dispersion, so it binds large fragments too weakly. A star marks what is adsorbed. Each fragment is alone in its cell on a clean face, where a film that grows is crowded and rough. Energies are electronic, with no zero-point energy unless they say so. The slab is Al32Co32, with its lowest 32 atoms held, in a cell of 0.91 nm² by 25 Å, with a dipole correction. Its k-mesh is 2×2 shifted for structures and 3×3 shifted for energies, which are extrapolated from a Gaussian smearing of 0.2 eV. Each energy had a search for lower electronic states. rev-vdW-DF2's also tested for a magnet, and the other methods have spin only where it found one. Wavenumbers are with the slab held still, so by the reduced mass the stretch of a bond to one of its atoms is too low, by up to about half where that atom is much the lighter. Reactants and products are each at their lowest found, and apart, from runs that aren't among those timed here. Atoms count as bonded within 1.22 times the sum of their covalent radii plus 0.1 Å, and hollows of different stacking aren't told apart.", "search": "The learned potential PET-MAD began 18 scans and 40 guesses with the bonds half made, and refined the lowest, which it also tried at 24 other places. Another learned potential climbed from 32 copies of the lowest tops. DFT tried 2 of the lowest paths, and a lower one may exist. Moves between sites and conformers are taken to be faster than the step. One calculator jumped between all these structures, which is the likely cause of any warning on its trajectory's energy.", "known_errors": ["Against 15 barriers of small molecules on Ru, Rh, Ir and NiAl, derived from measurements (three are those of functionals that match molecular beams, one of them RPBE), the mean absolute error was 0.41 eV (46% of the mean size) in rev-vdW-DF2, 0.50 (55%) in r²SCAN+rVV10, 0.35 (39%) in optB88-vdW and 0.16 (18%) in RPBE. On average rev-vdW-DF2 put the 7 from the gas 0.56 eV (77%) too low, the 5 splittings on the surface 0.29 eV (31%) too low and the 3 recombinations 0.28 eV (22%) too high. In rev-vdW-DF2, 29 differences between them of over 0.2 eV (0.87 on average) were 58% off, and 86% had the right sign. So rev-vdW-DF2 missed our pass mark (0.2 eV and 25%, with differences under 50% off and 85% right in sign). RPBE met it. Trends between faces are barely tested. No measured case had a halogen, a precursor or a large ligand, or was on Mo or a silicide.", "In all 26 whole reactions that were checked against tabulated enthalpies (of metal halides, carbonyls and RuO₄), all four methods put the way from the gaseous precursor to the film too far uphill, by a mean 1.6 to 1.9 eV a molecule (47% to 57% of the mean size). Their spread doesn't show this error, and how it's shared among the steps is unknown.", "A random 162 steps were searched again on PET-MAD alone, about three times as hard and from another seed. In rev-vdW-DF2 its top was over 0.1 eV lower (about 14% of a typical barrier) in 24, and that much higher in 11. Only 10 of the lower ones were converged saddles that lead to the products, and those were at most 0.5 eV lower.", "As a test of the program alone, VASP made r²SCAN+rVV10 single points on the same structures for 1099 steps of smaller fragments without spin. Its barriers differed from our DFT code's by a mean 0.004 eV (0.6% of their mean size), and by at most 0.03."], "outcome": "The top is a saddle that was converged on DFT's forces, with a negative curvature along its mode. DFT relaxations from its two sides gave the structures before and after it. Those could stop at 0.05 eV/Å, so either may be a shelf and no true minimum.", "top_above_the_reactants_eV": {"rev-vdW-DF2": 1.03, "r²SCAN+rVV10": 1.07, "optB88-vdW": 1.11, "RPBE": 1.42, "range": "0.39 eV, 34% of their mean size (0.08 eV without RPBE)"}, "reaction_energy_eV": {"rev-vdW-DF2": 0.38, "r²SCAN+rVV10": 0.42, "optB88-vdW": 0.32, "RPBE": -0.08, "range": "0.50 eV, 167% of their mean size (0.10 eV without RPBE)", "signs": "differ, but only by RPBE's"}, "rates": {"about": "By transition-state theory, at kT/h over the highest in free energy of the top and the two sides, with no tunnelling, diffusion or count of equivalent paths. Where two fragments meet, a constant is per site, and is to be multiplied by both coverages. The adsorbate's atoms vibrate harmonically on a rigid slab, with imaginary modes and those under 50 cm⁻¹ raised to that, which understates the entropy of what is loosely bound.", "°C": [200, 300, 400], "forward": {"rev-vdW-DF2_zero_point_change_to_the_top_eV": -0.04, "rev-vdW-DF2_prefactor_over_the_top_at_300_°C_per_s": "3.9e+11", "log10_rate_constant_per_s": {"rev-vdW-DF2": [1.1, 2.9, 4.2], "r²SCAN+rVV10": [0.6, 2.5, 3.9], "optB88-vdW": [0.2, 2.2, 3.6], "RPBE": [-3.0, -0.5, 1.3], "range": [4.1, 3.4, 2.9], "range_without_RPBE": [0.9, 0.7, 0.6]}}, "backward": {"rev-vdW-DF2_zero_point_change_to_the_top_eV": -0.05, "rev-vdW-DF2_prefactor_over_the_top_at_300_°C_per_s": "2.1e+10", "log10_rate_constant_per_s": {"rev-vdW-DF2": [3.9, 5.0, 5.7], "r²SCAN+rVV10": [4.0, 5.0, 5.8], "optB88-vdW": [2.4, 3.7, 4.7], "RPBE": [-5.0, -2.4, -0.5], "range": [9.0, 7.4, 6.3], "range_without_RPBE": [1.6, 1.3, 1.1]}}}, "in_rev-vdW-DF2": {"apart": {"Al(C2H5)(Cp)*": "Al to 2 Al and 2 Co; C to 1 Al and 1 Co (×2); C to 1 Co (×2); C to 1 Al", "Al(Cp)*": "Al to 2 Al and 2 Co", "C2H5*": "C to 1 Al and 2 Co"}, "along_the_path": {"before": {"eV_against_the_top_on_the_structures_mesh": -0.13, "parting_Al1–C2_Å": 2.08, "bonded": "Al to 2 Al and 2 Co; C to 1 Co (×3); C to 1 Al and 1 Co (×2)"}, "top": {"eV_against_the_top_on_the_structures_mesh": 0.0, "parting_Al1–C2_Å": 2.5, "bonded": "Al to 2 Al and 2 Co; C to 1 Co (×3); C to 1 Al and 1 Co (×2)"}, "after": {"eV_against_the_top_on_the_structures_mesh": -0.11, "parting_Al1–C2_Å": 2.97, "bonded": "Al to 2 Al and 2 Co; C to 2 Co; H to 1 Co; C to 1 Al and 1 Co (×2); C to 1 Co (×2)"}}, "at_the_top": {"bonds_to_the_slab_Å": {"Al1–Co(s)": [2.29, 2.39], "Al1–Al(s)": [2.52, 3.0], "C2–Co(s)": [2.1], "C9–Co(s)": [2.06], "C9–Al(s)": [2.54], "C11–Co(s)": [2.07], "C11–Al(s)": [2.5], "C13–Co(s)": [2.09], "C17–Co(s)": [2.1]}, "own_bonds_Å": {"Al1–C2": 2.5, "C2–C5": 1.54, "C9–C11": 1.5, "C11–C13": 1.45, "Al1–C15": 2.08, "C13–C15": 1.54, "C9–C17": 1.45, "C15–C17": 1.53}, "bader_charge_e": -0.32, "bader_charges_e": {"Al1": 1.54, "C2": -0.35, "C5": -0.01, "C9": -0.23, "C11": -0.25, "C13": -0.18, "C15": -0.61, "C17": -0.19}, "work_function_eV": {"clean": 5.0, "with_it": 3.64}, "d_band_centre_of_the_bonded_atoms_when_clean_eV": -0.72, "largest_move_of_a_slab_atom_Å": 0.28, "wavenumbers_cm-1": "83i 81 147 148 160 196 220 250 260 269 324 335 338 373 409 558 564 573 714 722 821 828 847 888 901 904 932 944 949 953 990 1023 1039 1125 1171 1202 1215 1241 1282 1310 1349 1365 1385 1435 2541 2711 2826 2914 2927 2973 3018 3026 3038 3043", "structure_Å": "Al1 0.00 0.00 1.67; C2 -1.72 -1.80 1.91; H3 -2.52 -2.60 1.79; H4 -0.91 -2.38 2.37; C5 -2.28 -0.84 2.99; H6 -3.15 -0.27 2.64; H7 -2.53 -1.37 3.92; H8 -1.55 -0.04 3.29; C9 3.82 -1.88 1.84; H10 4.80 -1.90 2.33; C11 2.97 -3.12 1.84; H12 3.33 -4.03 2.32; C13 1.59 -2.71 1.93; H14 0.89 -3.39 2.42; C15 1.54 -1.23 2.35; H16 1.49 -1.20 3.46; C17 2.94 -0.74 1.94; H18 3.31 0.17 2.42; Al(s) 1.23 -1.03 -0.27; Al(s) -2.08 1.33 -0.03; Co(s) -1.30 -1.07 -0.02; Co(s) 0.38 1.32 -0.16; Al(s) 4.54 -3.35 -0.09; Co(s) 3.64 -1.01 -0.02; Co(s) 2.06 -3.28 -0.02"}}, "doubts": ["Some of these results are doubtful; see the notes after them."], "notes_on_the_results": {"doubts": ["Al(C2H5)(Cp)* has a ring that lies on the slab, and holds its Al by only one carbon, so it's well on the way to splitting."]}, "run_times": ["a search for a fragment's poses with the learned potential PET-MAD (82 atoms): 1,313 s on 16 vCPUs (AMD EPYC).", "a search for a step's saddles with the learned potential PET-MAD (82 atoms): 1,405 s on 16 vCPUs (AMD EPYC).", "rev-vdW-DF2 search for a saddle and its ends in our DFT code, with the learned potential PET-MAD choosing the steps (82 atoms): 724 s on 16 vCPUs (AMD EPYC).", "rev-vdW-DF2 relaxation of a slab in our DFT code (64 atoms): 17 s on 16 vCPUs (AMD EPYC).", "rev-vdW-DF2 single point on a slab in our DFT code, with a search for lower electronic states, 3 runs (64 to 82 atoms): 11 to 402 s each on 16 vCPUs (AMD EPYC).", "r²SCAN+rVV10 single point on a slab in our DFT code, with a search for lower electronic states, 2 runs (64 to 82 atoms): 66 to 141 s each on 16 vCPUs (AMD EPYC).", "optB88-vdW single point on a slab in our DFT code, with a search for lower electronic states, 2 runs (64 to 82 atoms): 23 to 49 s each on 16 vCPUs (AMD EPYC).", "RPBE single point on a slab in our DFT code, with a search for lower electronic states, 2 runs (64 to 82 atoms): 18 to 36 s each on 16 vCPUs (AMD EPYC).", "searches for saddles and their ends with a learned potential, and not DFT (82 atoms): 11 s on one shared H100.", "rev-vdW-DF2 force constants of an adsorbate by finite differences in our DFT code, 3 runs (82 atoms): 470 to 572 s each on 16 vCPUs (AMD EPYC)."]}